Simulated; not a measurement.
{"formula": "HfSnO4", "space_group": "I4_1md", "property": "elastic stiffness", "method": {"name": "r²SCAN, from the stresses under strains of about 1% with the atoms relaxed, at 0 K", "program": "dft", "known_error": "In our tests of r²SCAN on semiconductors and insulators without moments, the bulk modulus was typically 6% from the measured one (167 crystals), and the shear modulus 4%, mostly too high (57)."}, "notes": ["The constants are the independent ones, in Voigt's notation, with x along a and y in the plane of a and b.", "The first three moduli are a polycrystal's, as Hill's means of Reuss's and Voigt's bounds, and they give the sound speeds and the Debye temperature. The hydrostatic bulk modulus is a single crystal's, in the limit of zero pressure. The minimum conductivity is Cahill's estimate of what vibrations alone would carry in the same solid fully disordered, at high temperature, and isn't the crystal's.", "An elastically stable crystal can still have unstable vibrations.", "The values leave out spin–orbit coupling.", "The remaining notes are on the crystal's structure and ground state.", "The gap in r²SCAN is typically 20 to 30% too narrow, by our tests."], "caution": "The crystal's structure or ground state is in some doubt; see the notes after the results.", "structure": {"cell": {"a": 6.788, "c": 6.439}, "sites": [["Hf", "4a", 0, 0, 0], ["Sn", "4a", 0, 0, 0.4966], ["O", "8b", 0, 0.1952, 0.7461], ["O", "8b", 0, 0.1949, 0.25]], "relaxed_in": "r²SCAN", "starting_structure": "a calculated one from the Alexandria database"}, "values": {"bulk_modulus_GPa": 216, "shear_modulus_GPa": 101, "young_modulus_GPa": 262, "poisson_ratio": 0.3, "elastically_stable": true, "elastic_constants_GPa": {"C11": 435, "C12": 21.2, "C13": 157, "C33": 433, "C44": 104, "C66": 41.2}, "density_g_per_cm3": 8.09, "hydrostatic_bulk_modulus_GPa": 213, "bulk_modulus_bounds_GPa": [213, 219], "shear_modulus_bounds_GPa": [87.4, 114], "universal_anisotropy_index": 1.6, "bulk_over_shear_modulus": 2.14, "young_moduli_along_x_y_z_GPa": [375, 375, 326], "linear_compressibilities_along_x_y_z_per_TPa": [1.86, 1.86, 0.96], "longitudinal_sound_speed_km_per_s": 6.59, "transverse_sound_speed_km_per_s": 3.53, "mean_sound_speed_km_per_s": 3.94, "debye_temperature_K": 508, "minimum_lattice_thermal_conductivity_W_per_m_K": 1.4}, "ground_state": {"method": "r²SCAN", "program": "dft", "energy_above_hull_meV_per_atom": 50, "magnetic_order": "none"}, "notes_on_the_results": {"notes": ["The remaining notes are on the crystal's structure and ground state.", "Learned potentials relaxed some other structures of this formula and put them higher, and DFT didn't calculate them, so one may still be lower."]}, "run_times": {"this_property": ["r²SCAN relaxation in a fixed cell for the elastic constants, 2 runs (12 atoms, 5×5×5 k-mesh, 5 steps): 19 to 21 s each on 16 vCPUs (Intel Xeon).", "r²SCAN relaxation in a fixed cell for the elastic constants, 3 runs (12 atoms, 5×5×5 k-mesh): from 26 s (3 steps) to 31 s (5 steps) on 4 vCPUs (Intel Xeon), summing to 86 s.", "Together these used 16 vCPU-minutes."]}}